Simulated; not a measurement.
{"material": "MgNiSb", "structure_type": "space group F-43m", "space_group": "F-43m (216)", "method": "Plane-wave PAW DFT, on a perfect, fully ordered crystal. r²SCAN, PBEsol and RPBE each relaxed it at 0 K within its space group, and searched its primitive cell for a lower electronic or magnetic state. Each keeps its own lattice. The main method is r²SCAN, whose lattice and moments any further method takes, with no such search. Spin–orbit coupling is left out unless it's named. The linearised Boltzmann equation was solved with harmonic phonons and their couplings from density-functional perturbation theory. It leaves out thermal expansion, anharmonicity, defects, and scattering by other electrons or by spins. A mean resistivity is that of the mean conductivity. A mean free path is the Fermi surface's ρλ over the resistivity, unless it's weighted by the current.", "lab_check": "This method missed its lab check. At room temperature the main method differed from the measured phonon-limited resistivities of 10 compounds by a factor of 1.6 on average (7 too low). Studies of one compound can differ by 70%. It differed from 16 less certain values, most of which include defects' resistance, by a factor of 1.9 on average (15 too low).", "conventional_cell_by_method": {"r²SCAN": {"a_A": 6.0334}, "PBEsol": {"a_A": 6.01}, "RPBE": {"a_A": 6.1499}}, "primitive_cell_in_r²SCAN": {"vectors_A": [[0.0, 3.0167, 3.0167], [3.0167, 0.0, 3.0167], [3.0167, 3.0167, 0.0]], "fractional_sites": [["Mg", 0.0, 0.0, 0.0], ["Ni", 0.25, 0.25, 0.25], ["Sb", 0.5, 0.5, 0.5]]}, "by_method": {"r²SCAN": {"resistivity_uohm_cm": {"295 K": 8.57, "373 K": 11.1, "673 K": 20.2}, "at_295_K": {"mean_free_path_nm": 12.2, "current_weighted_mean_free_path_nm": 13.3}, "on_the_0_K_Fermi_surface": {"electron_phonon_coupling": 0.278, "transport_coupling": 0.266, "log_mean_phonon_meV": 17.4, "squared_plasma_energy_eV2": 34.7}}, "PBEsol": {"resistivity_uohm_cm": {"295 K": 7.96, "373 K": 10.3, "673 K": 18.9}, "at_295_K": {"mean_free_path_nm": 13.0, "current_weighted_mean_free_path_nm": 13.9}, "on_the_0_K_Fermi_surface": {"electron_phonon_coupling": 0.259, "transport_coupling": 0.249, "log_mean_phonon_meV": 17.2, "squared_plasma_energy_eV2": 35.1}}, "RPBE": {"resistivity_uohm_cm": {"295 K": 9.83, "373 K": 12.7, "673 K": 23.2}, "at_295_K": {"mean_free_path_nm": 11.0, "current_weighted_mean_free_path_nm": 11.7}, "on_the_0_K_Fermi_surface": {"electron_phonon_coupling": 0.282, "transport_coupling": 0.271, "log_mean_phonon_meV": 15.9, "squared_plasma_energy_eV2": 31.2}}, "r²SCAN with spin–orbit coupling": {"resistivity_uohm_cm": {"295 K": 8.92, "373 K": 11.5, "673 K": 20.8}, "at_295_K": {"mean_free_path_nm": 12.0, "current_weighted_mean_free_path_nm": 13.1}, "on_the_0_K_Fermi_surface": {"electron_phonon_coupling": 0.28, "transport_coupling": 0.267, "log_mean_phonon_meV": 17.4, "squared_plasma_energy_eV2": 33.2}}}, "mean_resistivity_at_295_K": {"range_across_methods_as_percent_of_their_mean": 21.0, "over_copper's_in_the_same_functional": {"r²SCAN": 5.17, "PBEsol": 4.91, "RPBE": 5.27, "r²SCAN with spin–orbit coupling": 5.38}}, "convergence_in_r²SCAN_at_295_K": {"meshes": {"electrons": [16, 16, 16], "phonons": [4, 4, 4], "scattering": [16, 16, 16]}, "compared_with": {"electrons": [24, 24, 24], "phonons": [6, 6, 6], "scattering": [24, 24, 24]}, "largest_change_of_the_resistivity_along_an_axis_percent": -0.1}, "run_times": ["r²SCAN relaxation of the crystal, with a search for lower electronic states, in the DFT code (3 atoms): 18 s on 32 vCPUs (AMD EPYC).", "PBEsol relaxation of the crystal, with a search for lower electronic states, in the DFT code (3 atoms): 41 s on 32 vCPUs (Intel Xeon).", "RPBE relaxation of the crystal, with a search for lower electronic states, in the DFT code (3 atoms): 33 s on 32 vCPUs (AMD EPYC 9755).", "r²SCAN phonons and phonon-limited resistivity, in the DFT code, 2 runs (3 atoms): 394 to 405 s each on 32 vCPUs (AMD EPYC, AMD EPYC 9755).", "PBEsol phonons and phonon-limited resistivity, in the DFT code, 2 runs (3 atoms): 152 to 447 s each on 32 vCPUs (Intel Xeon).", "RPBE phonons and phonon-limited resistivity, in the DFT code, 2 runs (3 atoms): 191 to 205 s each on 32 vCPUs (AMD EPYC, AMD EPYC 9755).", "r²SCAN with spin–orbit coupling phonons and phonon-limited resistivity, in the DFT code, 2 runs (3 atoms): 584 to 778 s each on 32 vCPUs (AMD EPYC).", "r²SCAN phonons and phonon-limited resistivity, in the DFT code (3 atoms): 80 s on one H100."]}